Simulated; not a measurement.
{"property": "binding energies and charge levels of a defect pair", "host": "zinc-blende ZnSe", "formula": "ZnSe", "space_group": "F-43m", "defect": "a vacancy of Se next to an interstitial H", "symbol": "v_Se–H_i", "method": "The defects' values and the gaps are calculated by DFT, and not measured. The main ones are the hybrid HSE06's, with r²SCAN's beside them where those were obtained. The program is the DFT code, a plane-wave PAW code, at 420 eV, with one mean-value k-point in each supercell. In every functional the cell is held at r²SCAN's lattice, and the host's sites and the distances between them are r²SCAN's. At each charge r²SCAN relaxed many starts in the small cell (sites, bonds made or broken, spins and random moves), and the best of those in the main cell. HSE06 then relaxed the best few at the charges that might be stable, with further starts where a carrier might settle on one atom. Charged cells have Kumagai and Oba's correction (Phys. Rev. B 89, 195205), by our own code, with the static permittivity. Band edges are the perfect crystal's in the same functional, a hybrid's from a coarse mesh plus r²SCAN's change to a fine one, and they aren't shifted to the measured gap. As a check of the size, r²SCAN's lowest structures were relaxed again in the large cell. There is no spin–orbit coupling, dispersion term or vibrational energy. Each run's spin is collinear and fixed. Open shells with no net spin were tried only on dangling bonds in a covalent crystal, or where some moments had turned over by themselves. Holes on separate anions were mostly tried only with parallel spins, so their net spin is undecided.", "known_error": "Against 60 measured levels of pairs, most of them in Si and none a deep one in an oxide, this method's HSE06 missed by 0.09 eV on average and by at most 0.42, so close levels or spins may be in the wrong order, and 14 of the 60 came out metastable or at or beyond a band's edge. Against 18 measured binding energies HSE06 missed by 0.21 eV on average and by at most 0.74, nearly always binding too strongly. Other functionals' values weren't checked against measurements. Levels in wide-gap oxides and nitrides are probably less sure, since they move with the share of exact exchange. The large cell moved about 95% of r²SCAN's levels and bindings by 0.09 eV or less, though it tends to move a layered host's further. Searching 61 defects again, with three times the random moves, found a lower state in HSE06 for 5 of them, by 0.2 to 0.5 eV, and at 7 of 183 stable charges.", "definitions": "The two parts are nearest neighbours of their kinds of site, and an interstitial lies beside its partner or on an atom beside it. A binding energy is the separate parts' energy less the pair's, so it's positive where they attract. At a fixed charge the parts share it in the cheapest way that their counted states allow, which may leave a hole (h⁺) or an electron (e⁻) to the crystal. At a given Fermi level each has its own stable charge, and electrons come and go at that level. A neutral defect is the lowest of its neutral state and its charged ones with their carriers given to the crystal, at the band's edge or self-trapped. Each charge has the lowest sites, shape and spin that were found for it, so a level may join states on unlike sites. Levels are thermodynamic. Stable charges, structures and unlabelled values are HSE06's. A level at or just beyond an edge is of a localised state, and may lie inside the real gap, above all where HSE06's is too narrow. Another functional's values are for the same charges, from its own valence band, and may lie outside its own gap. They're left out where no such state was obtained in it, or its lowest isn't counted. A state isn't counted if a carrier has over 30% of its weight spread on the far half of the atoms, so shallow, hydrogen-like levels are missing, and such a donor or acceptor shows as charged across the gap. Nor is one in which the host breaks down at an extreme charge, by joining its anions with more holes than the parts bring or by further atoms leaving their sites, though most that have a milder charge's shape do count, as do most pairs with v_O at +2. Such states weren't searched in full. A state's energy is its cell's less the perfect cell's, with its electrons exchanged at the valence band's top and no reservoir for its atoms. Its nearest atoms are in Å from its middle. An atom's moment is the spin in its share of the cell, which can be a neighbour's dangling bond's. A small v is a vacancy.", "notes_with_values_in_HSE06_unless_they_name_another_method": [], "band_gap_eV": {"HSE06": 2.42, "r2SCAN": 1.87}, "binding_energies": {"at_fixed_charge": [{"reaction": "v_Se(0) + H_i(+1) → v_Se–H_i(+1)", "binding_eV": {"HSE06": 2.16, "r2SCAN": 2.19, "r2SCAN_in_the_large_cell": 2.19}}, {"reaction": "v_Se(0) + H_i(-1) → v_Se–H_i(-1)", "binding_eV": {"HSE06": 1.54, "r2SCAN": 1.61, "r2SCAN_in_the_large_cell": 1.62}}], "by_fermi_level_in_HSE06": [{"fermi_level": "the valence band's top", "reaction": "v_Se(+2) + H_i(+1) + 2 e⁻ → v_Se–H_i(+1)", "binding_eV": {"HSE06": -0.65}}, {"fermi_level": "mid-gap", "reaction": "v_Se(+2) + H_i(+1) + 2 e⁻ → v_Se–H_i(+1)", "binding_eV": {"HSE06": 1.76}}, {"fermi_level": "the conduction band's bottom", "reaction": "v_Se(0) + H_i(-1) → v_Se–H_i(-1)", "binding_eV": {"HSE06": 1.54}}], "between_neutral_defects_in_HSE06": {"binding_eV": {"HSE06": 1.97}, "with_their_carriers_in_the_crystal": ["v_Se–H_i(+1)"]}}, "stable_charges_in_HSE06": [1, -1], "charge_transition_levels": [{"transition": "(+1/-1)", "above_valence_band_eV": {"HSE06": 2.02, "r2SCAN": 1.59, "r2SCAN_in_the_large_cell": 1.59}, "below_conduction_band_in_HSE06_eV": 0.39}], "levels_of_metastable_charges_between": [{"transition": "(0/-1)", "above_valence_band_eV": {"HSE06": 1.56, "r2SCAN": 1.12}, "below_conduction_band_in_HSE06_eV": 0.85}], "levels_at_or_just_beyond_an_edge_in_HSE06": [{"transition": "(+3/+1)", "above_valence_band_eV": {"HSE06": 0.0, "r2SCAN": -0.38, "r2SCAN_in_the_large_cell": -0.39}, "below_conduction_band_in_HSE06_eV": 2.41}], "parts_alone": {"v_Se": {"stable_charges_in_HSE06": [2, 0], "charge_transition_levels": [{"transition": "(+2/0)", "above_valence_band_eV": {"HSE06": 1.41, "r2SCAN": 1.05, "r2SCAN_in_the_large_cell": 1.04}, "below_conduction_band_in_HSE06_eV": 1.01}], "levels_of_metastable_charges_between": [{"transition": "(+2/+1)", "above_valence_band_eV": {"HSE06": 1.88, "r2SCAN": 1.5, "r2SCAN_in_the_large_cell": 1.51}, "below_conduction_band_in_HSE06_eV": 0.53}, {"transition": "(+1/0)", "above_valence_band_eV": {"HSE06": 0.93, "r2SCAN": 0.59, "r2SCAN_in_the_large_cell": 0.58}, "below_conduction_band_in_HSE06_eV": 1.49}], "levels_at_or_just_beyond_an_edge_in_HSE06": [{"transition": "(0/-2)", "above_valence_band_eV": {"HSE06": 2.42, "r2SCAN": 1.94, "r2SCAN_in_the_large_cell": 1.94}, "below_conduction_band_in_HSE06_eV": 0.0}]}, "H_i": {"stable_charges_in_HSE06": [1, -1], "charge_transition_levels": [{"transition": "(+1/-1)", "above_valence_band_eV": {"HSE06": 1.71, "r2SCAN": 1.3, "r2SCAN_in_the_large_cell": 1.31}, "below_conduction_band_in_HSE06_eV": 0.7}], "levels_of_metastable_charges_between": [{"transition": "(+1/0)", "above_valence_band_eV": {"HSE06": 2.23, "r2SCAN": 1.77, "r2SCAN_in_the_large_cell": 1.77}, "below_conduction_band_in_HSE06_eV": 0.19}, {"transition": "(0/-1)", "above_valence_band_eV": {"HSE06": 1.2, "r2SCAN": 0.84, "r2SCAN_in_the_large_cell": 0.84}, "below_conduction_band_in_HSE06_eV": 1.22}]}}, "states": [{"method": "HSE06", "charge": 3, "stable_for_fermi_levels_eV": null, "net_spin_μB": 0, "structure": "One H lies between the sites, with 1 Se at 1.47 Å. A 4-fold site of Se is empty, 2.44 Å from the H. Of the host's other atoms, these have drawn apart: Se–Zn from 2.45 to 3.50 Å.", "energy_eV": {"HSE06": 5456.27}, "of_which_Kumagai_Oba_correction_eV": 0.891}, {"method": "HSE06", "charge": 1, "stable_for_fermi_levels_eV": [0.0, 2.02], "net_spin_μB": 0, "structure": "One H lies between the sites, with 2 Zn at 1.78 Å. A 4-fold site of Se is empty, 0.82 Å from the H.", "energy_eV": {"HSE06": 5456.272}, "of_which_Kumagai_Oba_correction_eV": 0.063, "nearest_atoms": ["H 0.00 0.00 0.41", "Zn 1.18 -1.17 1.04", "Zn -1.18 1.18 1.05", "Zn -1.74 -1.74 -2.15", "Zn 1.75 1.74 -2.15"], "next_state_found": {"method": "HSE06", "higher_by_eV": {"HSE06": 0.17}, "net_spin_μB": 0, "structure": "One H lies between the sites, with 1 Zn at 1.63 Å. A 4-fold site of Se is empty, 0.47 Å from the H."}}, {"method": "HSE06", "charge": 0, "stable_for_fermi_levels_eV": null, "net_spin_μB": 1, "structure": "One H lies between the sites, with 2 Zn at 1.75 to 1.76 Å. A 4-fold site of Se is empty, 1.04 Å from the H. Its largest moments, in μB, are 0.28 on Zn and 0.28 on Zn.", "energy_eV": {"HSE06": 5458.758}, "of_which_Kumagai_Oba_correction_eV": 0}, {"method": "HSE06", "charge": -1, "stable_for_fermi_levels_eV": [2.02, 2.42], "net_spin_μB": 0, "structure": "One H lies between the sites, with 2 Zn at 1.72 Å. A 4-fold site of Se is empty, 1.29 Å from the H. Of the host's other atoms, these have drawn together: Zn–Zn from 4.01 to 2.47 Å.", "energy_eV": {"HSE06": 5460.322}, "of_which_Kumagai_Oba_correction_eV": 0.176, "nearest_atoms": ["H 0.00 0.00 -0.64", "Zn 1.20 1.20 -0.95", "Zn -1.20 -1.20 -0.94", "Zn 0.86 -0.88 2.13", "Zn -0.88 0.87 2.13", "Se -0.04 2.86 -2.25", "Se 2.86 -0.04 -2.25", "Se -2.86 0.03 -2.24", "Se 0.03 -2.86 -2.24"], "next_state_found": {"method": "HSE06", "higher_by_eV": {"HSE06": 0.41}, "net_spin_μB": 0, "structure": "One Zn lies between the sites, with 1 H at 1.79 Å, 1 Zn at 2.43 Å and 2 Se at 2.65 to 2.87 Å. One H lies between the sites, with 2 Zn at 1.63 to 1.79 Å. A 4-fold site of Se is empty, 1.33 Å from the Zn and 1.35 Å from the H. A 4-fold site of Zn is empty, 1.27 Å from the Zn and 2.43 Å from the H. The two empty sites are 2.45 Å apart. Those two atoms are 1.79 Å apart."}}], "search": {"charges_tried": [-3, -2, -1, 0, 1, 2, 3, 4, 5], "r2SCAN_relaxations_in_the_small_cell": 452, "r2SCAN_relaxations_in_the_main_cell": 39, "HSE06_relaxations": 10}, "host_crystal": {"lattice": "relaxed in r²SCAN", "primitive_cell_Å": ["2.8330 -2.8330 0.0000", "-2.8330 0.0000 -2.8330", "2.8330 2.8330 0.0000"], "atoms_Å": ["Zn 0.0000 0.0000 0.0000", "Se 1.4165 -1.4165 -1.4165"], "static_permittivity_in_r2SCAN_xx_yy_zz": [9.5, 9.5, 9.5], "supercells": {"small": {"atoms": 64, "nearest_image_Å": 11.3}, "main": {"atoms": 216, "nearest_image_Å": 17.0, "matrix": [[-3, 0, 3], [-3, 0, -3], [-3, -6, -3]], "k_point": [0.23, -0.23, -0.25]}, "large": {"atoms": 440, "nearest_image_Å": 23.7}}}, "run_times": ["search of many r²SCAN relaxations, four at a time, in the small cell, 14 runs (63 to 65 atoms): 700 to 4,157 s each on 16 vCPUs (AMD EPYC, Intel Xeon).", "r²SCAN relaxation, in the main cell: 73 s on 32 vCPUs (AMD EPYC).", "r²SCAN relaxation, in the main cell, 39 runs: 7 to 20 s each on one H100.", "HSE06 band edges, in the primitive cell (2 atoms): 11 s on 32 vCPUs (AMD EPYC).", "r²SCAN band edges, in the primitive cell, 2 runs (2 atoms): 5 to 31 s each on 32 vCPUs (AMD EPYC).", "HSE06 relaxation, in the main cell, 11 runs: 16 to 51 s each on one H100.", "r²SCAN relaxation, in the large cell, 4 runs: 13 to 20 s each on one H100."]}